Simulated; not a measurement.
{"formula": "Cm4VO4Se4", "space_group": "C2/m", "property": "electric field gradients and quadrupole couplings", "method": {"name": "r²SCAN", "program": "dft", "known_error": "In our tests on 74 crystals, none a known magnet or with a U, 83 quadrupole couplings lay typically 10% from the measured ones, but small ones can be far off, and in four salts with nearly degenerate d orbitals Fe's Mössbauer splittings were mostly 1.6 to 3 times too large."}, "notes": ["The gradients are for atoms at rest. Vzz is the tensor's principal value of largest size. A coupling is the size of eQVzz/h, for the isotope's tabulated quadrupole moment Q (Stone, IAEA, INDC(NDS)-0833, 2021). A site's number counts its element's sites in the structure's order.", "Spin–orbit coupling is left out, which can move the gradients at and beside Cm. In our tests it moved some heavy elements' by next to nothing, and Bi's in Bi₂Se₃ by over half.", "The gradients are those of the magnetic state, whose order, uneven filling of the orbitals or slight distortion can give a site a gradient or an asymmetry that the structure's symmetry forbids. Where it makes a site's atoms differ, the largest is given. An NQR line leaves out the hyperfine field of that order, which would split it.", "The remaining notes are on the crystal's structure and ground state.", "Nearly all the compounds of Cm from which the hull is built are copies of like elements' compounds, so a missing competing phase is likelier than usual.", "With spin–orbit coupling a gap in r²SCAN is usually too narrow, so it needn't be nearer the real one than the gap without.", "r²SCAN can choose the wrong magnetic order, or give one to a crystal that really has none."], "caution": "Some of these results are doubtful; see the notes after them.", "values": {"sites": {"Cm1": {"Vzz_1e21_V_per_m2": null}, "Cm2": {"Vzz_1e21_V_per_m2": null}, "V": {"Vzz_1e21_V_per_m2": -5.44, "asymmetry": 0.01, "Vzz_axis": "towards a neighbouring O", "isotope": "51V", "quadrupole_coupling_size_MHz": 6.84, "highest_NQR_line_MHz": 1.47}, "O1": {"Vzz_1e21_V_per_m2": -0.97, "asymmetry": 0.83, "isotope": "17O", "quadrupole_coupling_size_MHz": 0.599, "highest_NQR_line_MHz": 0.163}, "O2": {"Vzz_1e21_V_per_m2": 0.67, "asymmetry": 0.38, "isotope": "17O", "quadrupole_coupling_size_MHz": 0.415, "highest_NQR_line_MHz": 0.121}, "Se1": {"Vzz_1e21_V_per_m2": 3.15, "asymmetry": 0.64}, "Se2": {"Vzz_1e21_V_per_m2": -9.16, "asymmetry": 0.5}}}, "structure": {"cell": {"a": 16.139, "b": 3.817, "c": 9.655, "beta": 118.33}, "sites": [["Cm", "4i", 0.2232, 0, 0.3193], ["Cm", "4i", 0.4764, 0, 0.6701], ["V", "2a", 0, 0, 0], ["O", "4i", 0.0498, 0, 0.2146], ["O", "4i", 0.3179, 0, 0.591], ["Se", "4i", 0.1161, 0, 0.6318], ["Se", "4i", 0.3833, 0, 0.9836]], "relaxed_in": "r²SCAN", "starting_structure": "a guess, made by putting other elements into another crystal's structure, with its cell estimated from like compounds, by learned potentials and a fit to DFT's volumes"}, "ground_state": {"method": "r²SCAN", "program": "dft", "energy_above_hull_meV_per_atom": 0, "magnetic_order": "antiferromagnetic"}, "notes_on_the_results": {"notes": ["In 10²¹ V/m², Vzz comes out as +22.3 (asymmetry 0.87) at Cm1 and +30.6 (asymmetry 0.27) at Cm2. That isn't given as a value, since the f shell may be partly filled, and this calculation can't be relied on for which of its orbitals are filled.", "By Löwdin's projections, V's d orbitals hold 3.42 electrons, and dxy + dx²−y² − (dxz + dyz)/2 − dz² is +0.71, with z along the axis of Vzz. These counts move charge from anions to cations, so they compare only between sites with like neighbours, and to about 0.03 electron. A positive imbalance makes Vzz more positive, but uneven p orbitals, which aren't counted, often outweigh it.", "Where the asymmetry is near 1, Vzz's sign and axis say little.", "The remaining notes are on the crystal's structure and ground state.", "The ground state's band edges weren't searched for again with spin–orbit coupling, so its gap with that may be too wide.", "Without a U, the gap in r²SCAN of a compound with moments on an open d shell can be several times too narrow."]}, "run_times": {"this_property": ["r²SCAN single point with electric field gradients (26 atoms, 80 k-points, spin-polarised): 3.5 min on 16 vCPUs (Intel Xeon).", "r²SCAN single point (26 atoms, 80 k-points, spin-polarised): 2.7 min on 16 vCPUs (Intel Xeon).", "Together these used 1.7 vCPU-hours."]}}